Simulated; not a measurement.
{"formula": "InP4N7", "space_group": "Pmn2_1", "property": "orbital make-up of the electronic states", "method": {"name": "r²SCAN, with Löwdin's projections of the states", "program": "our DFT code", "known_error": "In our tests on 61 crystals, our DFT code and VASP agreed within 0.05 eV on a centre and 1 point on a share nine times in ten, but another choice of orbitals often changes a share by 10 to 60% of itself, and typically moves a centre by 0.1 eV, or by 0.3 for an early metal's d and 0.7 for a metal's p."}, "notes": ["Our DFT code projects the states on free atoms' orbitals, made orthogonal by Löwdin's method, and our own script averages over energy, so counts and shares are approximate.", "A shell's centre is the mean energy of the middle 80% of its filled states, over all its element's atoms, and its marks are the means around their 10% and 90% points. Its count includes its share of the bonds, so a formally empty shell has one too.", "Energies are from the valence-band top, and states are counted down to −12 eV, or −17 for In 5s. A shell may have gaps between its marks, so its centre is a mean and needn't be a level. Weight in a distant band can pull a mark far out, and the centre too.", "The shares of the highest filled and the lowest empty state are means over any states that are degenerate with them. Those within 0.3 eV can differ, since a flatter band nearby can outweigh that state.", "The rest of the states lies in shells that aren't named, such as most elements' outer s, or in no orbital, as between the atoms.", "These states are calculated without spin–orbit coupling, which would split In 5p.", "The remaining notes are on the crystal's structure and ground state.", "The gap in r²SCAN is typically 20 to 30% too narrow, by our tests."], "caution": "Some of these results are doubtful; see the notes after them.", "structure": {"cell": {"a": 12.233, "b": 4.982, "c": 4.672}, "sites": [["In", "2a", 0, 0.1729, 0], ["P", "4b", 0.119, 0.673, 0.4816], ["P", "4b", 0.2477, 0.8212, 0.9547], ["N", "2a", 0, 0.7485, 0.3692], ["N", "4b", 0.1345, 0.7532, 0.8101], ["N", "4b", 0.1511, 0.3699, 0.4084], ["N", "4b", 0.2133, 0.8794, 0.3066]], "relaxed_in": "r²SCAN", "starting_structure": "a calculated one from the Alexandria database"}, "values": {"filled_shells": {"In 5s": {"electrons_per_atom": 1.9, "centre_eV": -1.72, "lower_mark_eV": -5.9, "upper_mark_eV": -0.2}, "In 5p": {"electrons_per_atom": 0.6, "centre_eV": -3.81, "lower_mark_eV": -5.9, "upper_mark_eV": -1.1}, "P 3p": {"electrons_per_atom": 1.4, "centre_eV": -8.13, "lower_mark_eV": -10.5, "upper_mark_eV": -3.9}, "N 2p": {"electrons_per_atom": 4.1, "centre_eV": -4.88, "lower_mark_eV": -9.5, "upper_mark_eV": -2.1}}, "shares_within_0.3_eV_of_the_valence_band_top_percent": {"In 5s": 51, "N 2p": 38, "In 5p": 3, "P 3p": 2, "the rest": 5}, "shares_within_0.3_eV_of_the_conduction_band_bottom_percent": {"P 3p": 41, "In 5p": 17, "N 2p": 9, "the rest": 32}, "shares_of_the_highest_filled_state_percent": {"In 5s": 50, "N 2p": 41, "In 5p": 3, "P 3p": 1, "the rest": 5}, "shares_of_the_lowest_empty_state_percent": {"P 3p": 35, "In 5p": 28, "N 2p": 6, "the rest": 31}}, "ground_state": {"method": "r²SCAN", "program": "our DFT code", "energy_above_hull_meV_per_atom": 61, "magnetic_order": "none"}, "notes_on_the_results": {"notes": ["What a shell has below the lowest energy that is counted, as in the 2s bands of N, O and F, is left out, so its count can be short. That limit may run through a band here, so the marks and centres of P 3p may depend on it."]}, "run_times": {"this_property": ["Our DFT code, r²SCAN single point with density of states (24 atoms, 90 k-points, 660-point k-mesh for the density of states): 49 s on 16 vCPUs (AMD EPYC)."]}}